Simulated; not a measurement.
{"formula": "CrSn3(PO4)6", "space_group": "R3", "property": "surface energy and band edges", "of": {"face": "(1 0 -1 1)", "terminations": ["O, with Sn at 0.59 Å, O at 0.83 Å and PO at 1.40 Å beneath it as cut", "O, with P at 1.36 Å beneath it as cut"]}, "method": {"name": "r²SCAN on a slab", "program": "dft"}, "notes": ["The cut isn't flat, but goes round some atoms.", "The cut breaks 9.2 Sn–O (1.99 to 2.06 Å) bonds per nm², for the two new faces together.", "The slab's two sides differ, so its energy and stress are their means, and any pair of numbers is in the order of the terminations.", "The slab is bare and stoichiometric. A learned potential (PET-OMat) chose its cut and starting positions, from which r²SCAN relaxed it, with its middle held.", "The values leave out spin–orbit coupling."], "caution": "Some of these results are doubtful; see the notes after them.", "structure": {"cell": {"a": 8.418, "c": 22.153}, "sites": [["Cr", "3a", 0, 0, -0.0013], ["Sn", "3a", 0, 0, 0.211], ["Sn", "3a", 0, 0, 0.5], ["Sn", "3a", 0, 0, 0.7169], ["P", "9b", 0.0029, 0.2835, 0.106], ["P", "9b", 0.0131, 0.7214, 0.6067], ["O", "9b", 0.0098, 0.8088, 0.6657], ["O", "9b", 0.0003, 0.179, 0.047], ["O", "9b", 0.0088, 0.8326, 0.9506], ["O", "9b", 0.0602, 0.84, 0.2629], ["O", "9b", 0.0841, 0.8565, 0.5542], ["O", "9b", 0.1526, 0.453, 0.4323], ["O", "9b", 0.1865, 0.446, 0.8244], ["O", "9b", 0.2012, 0.4357, 0.1155]], "relaxed_in": "r²SCAN", "starting_structure": "a calculated one from the Alexandria database", "slab": {"atoms": 102, "thickness_A": 20.8, "surface_cell": {"a": 8.42, "b": 8.84, "gamma": 118.4}}}, "values": {"mean_surface_energy_J_per_m2": null, "ionisation_energy_eV": null, "electron_affinity_eV": null}, "ground_state": {"method": "r²SCAN", "program": "dft", "energy_above_hull_meV_per_atom": 68, "magnetic_order": "none"}, "notes_on_the_results": {"notes": ["More than 3.5 Å below the face, neighbouring atoms move 0.5 Å against each other as the slab relaxes, so it may no longer be a piece of this crystal. So its figures are unreliable, and none is given as a value.", "The remaining notes are on the crystal's structure and ground state.", "At its size, the gap in r²SCAN is typically 20 to 40% too narrow, by our tests, and can be under half the real one."], "on_the_method": {"known_error": "None applies, since it gives no value."}}, "run_times": {"this_property": ["The learned potential PET-OMat, first guess at the structure, which DFT may not use (34 atoms): 11 s on 4 vCPUs (Intel Xeon).", "The learned potential PET-OMat, screening and relaxations of candidate slabs, 4 runs: from 2.4 min (at most 128 atoms, 1 face) to 11 min (at most 128 atoms, 9 faces) on 16 vCPUs (AMD EPYC), summing to 26 min.", "r²SCAN single point, 21 runs: from 21 s (34 atoms, 96 k-points) to 8.7 min (102 atoms, 49 k-points, cell with vacuum) on 16 vCPUs, summing to 54 min.", "r²SCAN relaxation in a fixed cell, 9 runs (cell with vacuum): from 35 s (68 atoms, 25 k-points, 5 steps) to 16 min (102 atoms, 25 k-points, 20 steps) on 16 vCPUs, summing to 28 min.", "r²SCAN single point with band energies, 4 runs: from 11 s (34 atoms, 50 k-points, bands at 1 k-point) to 14 min (102 atoms, 49 k-points, bands at 20 k-points, cell with vacuum) on 16 vCPUs, summing to 23 min.", "HSE06 single point with band energies (34 atoms, 50 k-points, bands at 4 k-points): 2.1 min on 16 vCPUs (AMD EPYC).", "HSE06 single point (68 atoms, 9 k-points, cell with vacuum): 7.2 min on 16 vCPUs (Intel Xeon).", "Together these used 37 vCPU-hours.", "These runs were for 4 cuts of its faces together."]}}